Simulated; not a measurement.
{"formula": "La8As3Te4Se", "space_group": "R-3m", "property": "plasma frequency and Fermi velocity", "method": {"name": "r²SCAN+rVV10", "program": "The DFT code and BoltzTraP2 26.3.1", "known_error": "In our tests on 28 metals, its plasma frequencies missed the measured ones by 13% in the median and were mostly too high, most of all in the magnets Fe and FeSn, at 1.7 and 2.6 times the measured."}, "notes": ["BoltzTraP2 interpolated the bands from 7106 irreducible k-points. The sums over the Fermi surface are at 300 K, without spin–orbit coupling. The plasma frequency is Drude's, unscreened. All electrons are taken to have one mean free path λ, which isn't calculated. Correlations that make electrons heavier are left out."], "structure": {"cell": {"a": 8.832, "c": 22.291}, "sites": [["La", "6c", 0, 0, 0.2408], ["La", "18h", 0.1646, 0.8354, 0.0923], ["As", "9d", 0.5, 0, 0.5], ["Te", "3a", 0, 0, 0], ["Te", "9e", 0.5, 0, 0], ["Se", "3b", 0, 0, 0.5]], "relaxed_in": "r²SCAN+rVV10", "starting_structure": "a calculated one from the Alexandria database"}, "values": {"plasma_frequency_eV": 2.97, "rms_fermi_velocity_1e5_m_per_s": 4.99, "resistivity_times_mean_free_path_1e-16_ohm_m2": 29.8, "lowest_plasma_frequency_eV": 2.53, "highest_plasma_frequency_eV": 3.16, "resistivity_times_mean_free_path_along_best_axis_1e-16_ohm_m2": 26.9, "resistivity_times_mean_free_path_along_worst_axis_1e-16_ohm_m2": 38.2}, "ground_state": {"method": "r²SCAN+rVV10", "program": "dft", "energy_above_hull_meV_per_atom": 0, "magnetic_order": "none"}, "notes_on_the_results": {"notes": ["The plasma frequency is 3.16 eV in the ab plane and 2.53 along c, with a root mean square of 2.97. On their own k-mesh, these sums have 0.42 states per eV and atom at the Fermi level.", "The resistivity times λ is 26.9 × 10⁻¹⁶ Ω m² in the ab plane and 38.2 along c, with a harmonic mean of 29.8."]}, "run_times": {"this_property": ["r²SCAN+rVV10 single point with band energies, 19 runs (16 atoms, 98 k-points): from 13 s (bands at 28 k-points) to 3.7 min (bands at 1,185 k-points) on 16 vCPUs, summing to 39 min.", "BoltzTraP2, band interpolation and Boltzmann transport, 6 runs (16 atoms): from 2 s (6 bands, 28 irreducible k-points) to 39 s (7 bands, 2,496 irreducible k-points) on 4 vCPUs (AMD EPYC), summing to 55 s.", "BoltzTraP2, band interpolation and Boltzmann transport (16 atoms, 7 bands, 7,106 irreducible k-points): 3.1 min on 32 vCPUs (Intel Xeon).", "Together these used 12 vCPU-hours."]}}